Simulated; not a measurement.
{"formula": "Ca3RhC4", "space_group": "C2/m", "property": "optical response and colour of a metal", "method": {"name": "r²SCAN", "program": "dft", "known_error": "In our tests on 21 metals, its reflectance near 633 nm missed the measured one by 4 percentage points in the median, but by 19 to 28 in copper, TiN and AuAl₂, and in an earlier test by 38 in VN."}, "notes": ["The spectrum is that of independent particles, without local fields or spin–orbit coupling. The free electrons' damping isn't calculated, but taken as 0.1 eV. The transitions between bands are smeared by 0.1 eV, and their lifetimes, which would smooth peaks and dips, are left out.", "A reflectance is a flat surface's at normal incidence, and the colour is that of its mirror reflection in daylight. They and ε are means over polarisations. The film is free-standing and has that mean ε, and the sunlight is AM1.5G. The sphere is far smaller than the wavelength, and a value for a range is a mean over photon energy. The dip is the lowest clear local minimum from 390 to 750 nm, and its place is only rough.", "The lowest plasmon is taken as the first energy at which ε₁ rises through zero with an ε₂ under 2, or under 5 if that zero is sharp. The strongest peak of energy loss can lie far higher. Over 8 eV ε₁ often grazes zero, so the plasmon can be many eV wide, and another zero could have counted. Its energy hasn't been tested against measurement."], "caution": "The crystal's structure or ground state is in some doubt; see the notes after the results.", "values": {"unscreened_plasma_energy_of_free_electrons_eV": 2.53, "least_unscreened_plasma_energy_over_polarisations_eV": 1.53, "polarisation_of_plasmon_and_onset": "in the direction in which the crystal conducts best", "lowest_plasmon_eV": 10.25, "interband_onset_eV": null, "reflectance_percent": {"450 nm": 34, "550 nm": 27, "633 nm": 31, "650 nm": 33}, "permittivity_at_633_nm": {"ε1": 5.6, "ε2": 7.0}, "dip_in_reflectance": {"wavelength_nm": 560, "reflectance_percent": 27}, "interband_ε2": {"0.5 eV": 6.5, "0.75 eV": 3.9, "1 eV": 4.0, "1.25 eV": 4.4, "1.5 eV": 6.0, "2 eV": 6.6, "3 eV": 11, "5 eV": 2.9}, "colour_CIELAB": {"L*": 60, "a*": 6, "b*": -7, "C*": 9}, "sunlight_absorbed_by_an_opaque_piece_percent": 67, "daylight_through_a_10_nm_film_percent": 53, "width_of_hyperbolic_range_eV": 0.42, "absorption_of_a_small_sphere_in_water_um2_per_um3": {"400 to 700 nm": 13, "700 to 1350 nm": 7.0}, "mean_interband_ε2_from_800_to_2500_nm": 4.6}, "structure": {"cell": {"a": 15.53, "b": 3.637, "c": 4.693, "beta": 104.33}, "sites": [["Ca", "2a", 0, 0, 0], ["Ca", "4i", 0.1696, 0, 0.7112], ["Rh", "2d", 0, 0.5, 0.5], ["C", "4i", 0.3386, 0, 0.8289], ["C", "4i", 0.3984, 0, 0.6806]], "relaxed_in": "r²SCAN", "starting_structure": "a calculated one from the Alexandria database"}, "ground_state": {"method": "r²SCAN", "program": "dft", "energy_above_hull_meV_per_atom": 36, "magnetic_order": "none"}, "notes_on_the_results": {"notes": ["The free electrons' plasma energy is 2.53 eV (3.0 at 7° from c, 2.8 along b and 1.5 nearly perpendicular to the bc plane). The plasmon is given for light polarised in the direction in which the crystal conducts best. That polarisation's ε₁ first rises through zero at 0.93 eV, but with an ε₂ of 3.2 that is too damped to count as a plasmon. With such a loss a zero counts only if its width is under a fifth of its energy, and this one's width is 0.26 eV, which depends on the assumed damping. The lowest zero that is sharp, or has little loss, is the plasmon at 10.25 eV.", "Up to 8 eV, the mean ε₂ of the transitions between bands has local peaks of 7.5 at 1.8 eV, 14 at 2.8 eV and 4.3 at 6.0 eV. For light polarised in the direction in which the crystal conducts best, the ε₂ of the transitions between bands is already over 1 at 0.3 eV, the lowest energy that is looked at, so no onset is given. A clear window, in which it stays under 1 just above the plasmon, is looked for only where the plasmon lies under 5 eV.", "At 633 nm, by axis, ε is 0.02 + 4.7i along b, 6.3 + 3.9i at 36° from c and 11 + 12i at 22° from a. Depending on the polarisation, the reflectance runs from 23 to 41%, a contrast of 17 points by the unrounded values.", "Between 0.5 and 5 eV, a small sphere of it in water absorbs with its most prominent peak at 4.30 eV, where its cross-section for each volume is 68 μm² per μm³ and ε is −2.4 + 3.1i for the polarisation that absorbs most. The sphere's plasmon needs ε₁ near −3.5 and a small ε₂.", "From 0.53 eV to 0.95 eV the crystal is hyperbolic: ε₁ is negative for one polarisation and positive for another, and in both larger in size than ε₂. The loss matters least at 0.70 eV, where ε is −11 + 4.3i nearly perpendicular to the ab plane and 11 + 6.2i at 4° from a. Its lower end is set by the positive ε₁, and just beyond it ε is 6.0 + 6.2i perpendicular to the bc plane. Its upper end is set by the negative ε₁, and just beyond it ε is −1.4 + 1.5i perpendicular to the ab plane.", "The remaining notes are on the crystal's structure and ground state.", "Started from a learned potential's guess instead, DFT relaxes the crystal into another form, with space group C2/m and 16.04 Å³ per atom, which is 13 meV per atom lower.", "Another structure of this formula, one from OQMD in space group C2/m too, with much the same sites, lies 13 meV per atom below the crystal."]}, "run_times": {"this_property": ["r²SCAN single point with independent-particle optics (8 atoms, 480 k-points, 240-point k-mesh for the optics, 92 bands, k·p interpolation between the k-points): 62 s on 4 vCPUs (Intel Xeon)."]}}